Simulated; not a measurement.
{"formula": "Y4O4Se3", "space_group": "Amm2", "property": "relaxed structure and formation energy", "method": {"name": "r²SCAN", "program": "dft", "known_error": "On oxides and halides in our tests, it missed measured formation enthalpies by 0.07 eV per atom and volumes by 1% on average. Its competing phases and elements may have used any of our builds. Put on one zero, their energies agreed within 0.13 meV per atom in nine of ten, but about one magnetic run in fifty ended in another state."}, "notes": ["A learned potential took the relaxation's first steps, and DFT finished it. No distortion of lower symmetry was looked for, except any that an order of spins or orbitals brings, so the crystal may be unstable against one.", "The hull is built from a list of measured and predicted phases of these elements, in the same method. Most of those were relaxed by a learned potential and then loosely by DFT, which in a few left the potential's cell as it was.", "In our tests the cohesive energies of 22 transition metals missed by 0.4 eV per atom on average, and a compound carries its elements' errors in proportion.", "A label such as Y1 counts that element's sites, in the structure's order.", "The formation energy is relative to hcp Y (ferromagnetic in r²SCAN, unlike the real metal; the moments lower that metal by about 40 meV per Y atom), O₂ molecules and trigonal Se.", "Our list of phases has no other structure of this formula, so none was compared.", "The gap in r²SCAN is typically 20 to 30% too narrow, by our tests."], "values": {"formation_energy_eV_per_atom": -3.109, "energy_above_hull_meV_per_atom": 1, "cohesive_energy_eV_per_atom": 6.33, "band_gap_eV": 1.52, "gap_is_direct": true, "least_direct_gap_eV": 1.52, "density_g_per_cm3": 5.5, "volume_Å3_per_atom": 18.01, "magnetic_order": "none", "dimensions_of_bonding": 3, "is_polar": true, "nearest_neighbours_Å": {"Y–O": 2.2, "Se–Se": 2.46}, "neighbours": {"Y1": "4 O (2 at 2.20 and 2 at 2.27 Å) and 2 Se at 3.04 Å [5 more Se at 3.85 to 3.96 Å]", "Y2 and Y3": "4 O at 2.25 to 2.32 Å and 4 Se at 3.05 to 3.22 Å", "O1": "4 Y (2 at 2.20 and 2 at 2.27 Å)", "O2": "4 Y (2 at 2.27 and 2 at 2.32 Å)", "O3": "4 Y (2 at 2.25 and 2 at 2.27 Å)", "Se1": "2 Se at 2.97 Å and 6 Y (2 at 3.04 and 4 at 3.22 Å)", "Se2": "2 Se at 2.46 and 2.97 Å and 4 Y (2 at 3.05 and 2 at 3.07 Å)"}, "shortest_distances_of_other_pairs_Å": {"Y–Y": 3.52}, "lowest_mixture_of_other_formulas": [{"formula": "Y2O2Se", "space_group": "P-3m1", "share_of_atoms": 0.909, "formation_energy_eV_per_atom": -3.421, "structure_is_from": "the Materials Project"}, {"formula": "Se", "share_of_atoms": 0.091}], "energy_above_that_mixture_meV_per_atom": 1}, "structure": {"cell": {"a": 8.306, "b": 3.843, "c": 12.414}, "sites": [["Y", "2a", 0, 0, 0], ["Y", "2b", 0.5, 0, 0.016], ["Y", "4c", 0.2378, 0, 0.676], ["O", "2a", 0, 0, 0.5861], ["O", "2b", 0.5, 0, 0.6126], ["O", "4c", 0.2451, 0, 0.0816], ["Se", "2a", 0, 0, 0.3105], ["Se", "4c", 0.3521, 0, 0.3504]], "relaxed_in": "r²SCAN", "before_relaxation": {"source": "a calculated one from the Alexandria database", "space_group": "Amm2", "cell": {"a": 8.338, "b": 3.877, "c": 12.555}, "sites": [["Y", "2a", 0, 0, 0], ["Y", "2b", 0.5, 0, 0.0104], ["Y", "4c", 0.2409, 0, 0.6736], ["O", "2a", 0, 0, 0.5876], ["O", "2b", 0.5, 0, 0.6072], ["O", "4c", 0.246, 0, 0.0795], ["Se", "2a", 0, 0, 0.3152], ["Se", "4c", 0.3466, 0, 0.3462]]}}, "notes_on_the_results": {"notes": ["Through its 4 O and 2 Se, Y1 shares edges with 8 Y, and corners with 6 Y (Y–O/Se–Y 132 to 141°). Through its 4 O and 4 Se, Y2 shares faces with 2 Y, edges with 6 Y, and corners with 6 Y. Through its 4 O and 4 Se, Y3 shares faces with 3 Y, edges with 6 Y, and corners with 7 Y.", "The relaxed crystal is itself among the listed phases, one built by analogy with a form of Sm₄O₄Se₃.", "No moments survive from a start with parallel spins.", "The band gap is direct, at the zone-boundary point k = (0.5, 0, 0). Here k is in the reciprocal axes of the conventional cell."]}, "run_times": {"relaxation_and_ground_state": ["The learned potential PET-MAD, first guess at the structure, which DFT may not use (11 atoms): 12 s on 4 vCPUs (AMD EPYC).", "r²SCAN single point, 2 runs (11 atoms): 16 s (48 k-points, spin-polarised) and 23 s (240 k-points) on 4 vCPUs (AMD EPYC).", "r²SCAN relaxation (11 atoms, 48 k-points, 6 steps): 17 s on 4 vCPUs (AMD EPYC).", "r²SCAN single point with band energies, 3 runs (11 atoms, 48 k-points): from 11 s (bands at 7 k-points) to 30 s (bands at 82 k-points) on 4 vCPUs (AMD EPYC), summing to 59 s.", "Together these used 8.5 vCPU-minutes."]}}